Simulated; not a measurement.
{"formula": "C7H11N3O5", "space_group": "P2_1", "property": "refractive index and optical absorption", "method": {"name": "r²SCAN+rVV10 by independent particles, moved to HSE06's gap, without excitons, local fields, phonons or spin–orbit coupling", "program": "dft", "known_error": "In our tests on three crystals of molecules or rare-gas atoms the refractive index was 6 to 9% too high, partly because their relaxed cells are denser than the measured ones."}, "notes": ["The onsets rest on HSE06's gap, which is too narrow in such crystals, and leave out excitons, which lower a real edge and so take back much of that error, or reverse it. In our two tests, that gap lay 0.3 and 0.4 eV above the measured edge of absorption.", "Coordinates of k are in the reciprocal axes of the conventional cell.", "The remaining notes are on the crystal's structure and ground state.", "In a crystal of molecules, the gap in r²SCAN+rVV10 was typically 35 to 45% narrower than by G₀W₀ in our tests."], "structure": {"cell": {"a": 8.346, "b": 5.126, "c": 10.142, "beta": 96.47}, "sites": [["C", "2a", 0.0007, 0, 0.1679], ["C", "2a", 0.0806, 0.87, 0.2922], ["C", "2a", 0.1563, 0.6219, 0.8003], ["C", "2a", 0.1699, 0.2766, 0.6317], ["C", "2a", 0.2647, 0.4151, 0.7478], ["C", "2a", 0.3337, 0.66, 0.3774], ["C", "2a", 0.3595, 0.4051, 0.1982], ["H", "2a", 0.024, 0.3537, 0.9103], ["H", "2a", 0.0793, 0.1499, 0.134], ["H", "2a", 0.1081, 1.0134, 0.3722], ["H", "2a", 0.1291, 0.7674, 0.7218], ["H", "2a", 0.1461, 0.4158, 0.5496], ["H", "2a", 0.2377, 0.1116, 0.5986], ["H", "2a", 0.2287, 0.6601, 0.0707], ["H", "2a", 0.2716, 0.9191, 0.8907], ["H", "2a", 0.3689, 0.5104, 0.712], ["H", "2a", 0.3649, 0.3126, 0.9282], ["H", "2a", 0.4985, 0.3479, 0.3893], ["O", "2a", 0.0203, 0.1712, 0.6641], ["O", "2a", 0.2324, 0.747, 0.9153], ["O", "2a", 0.3197, 0.2277, 0.8464], ["O", "2a", 0.3471, 0.7499, 0.4904], ["O", "2a", 0.4105, 0.2443, 0.1246], ["N", "2a", 0.2326, 0.754, 0.2716], ["N", "2a", 0.2367, 0.5787, 0.1653], ["N", "2a", 0.411, 0.4492, 0.3313]], "relaxed_in": "r²SCAN+rVV10", "starting_structure": "a measured one from the Crystallography Open Database"}, "values": {"refractive_index_at_long_wavelengths": 1.63, "electronic_permittivity": 2.64, "refractive_index_at_589_nm": 1.64, "refractive_index_at_589_nm_by_polarisation": {"at 8° from a": 1.6, "along b": 1.63, "nearly perpendicular to the ab plane": 1.69}, "birefringence_at_long_wavelengths": 0.083, "birefringence_at_589_nm": 0.087, "abbe_number": 56, "onset_of_direct_absorption_at_1_per_μm_eV": 6.14, "onset_above_band_gap_eV": 0.07, "onset_of_direct_absorption_at_10_per_μm_eV": 6.17, "direct_absorption_at_589_nm_per_μm": 0, "efficiency_of_an_ideal_solar_cell_0.5_μm_thick_by_direct_absorption_percent": 0.0}, "ground_state": {"method": "r²SCAN+rVV10", "program": "dft", "energy_above_hull_meV_per_atom": 220, "magnetic_order": "none"}, "notes_on_the_results": {"notes": ["Every transition is moved up by 1.10 eV, which makes the least direct gap 6.14 eV, as in HSE06. The band gap in HSE06 is 6.08 eV, and without phonons nothing is absorbed between the two.", "The transition across r²SCAN+rVV10's least direct gap, at the zone-boundary point k = (0.5, 0, 0), is weak: its Kane energy 2|p|²/m is 0.10 eV, as a mean over polarisations. The first transition at that point whose mean Kane energy is 1 eV or more lies 1.66 eV higher. But absorption is strong just above that gap, so the transition across the least direct gap doesn't describe the edge.", "Some polarisation reaches 1 per μm at 6.14 eV, and at 6.53 eV all of them do, a spread of 0.39 eV. The first polarisation lies along b and the last at 47° from c, 90° apart. In between, the strongest absorption falls back to 0.00 per μm, at 6.41 eV.", "Up to 13 eV, the mean ε₂, smoothed by 0.1 eV, has peaks of 2.4 at 6.3 eV, 1.3 at 7.3 eV, 3.5 at 7.8 eV and 2.0 at 10.2 eV.", "The remaining notes are on the crystal's structure and ground state.", "Its volume ends 5% smaller than in the measured structure from which it began. The calculation leaves out thermal and zero-point expansion."]}, "run_times": {"this_property": ["HSE06 single point with band energies (52 atoms, 18 k-points, bands at 7 k-points): 46 s on 16 vCPUs (Intel Xeon).", "r²SCAN+rVV10 single point with independent-particle optics (52 atoms, 48 k-points, 24-point k-mesh for the optics, 198 bands, k·p interpolation between the k-points): 49 s on 16 vCPUs (Intel Xeon).", "r²SCAN+rVV10 single point with independent-particle optics (52 atoms, 48 k-points, 1 k-point for the optics, 80 empty bands): 28 s on 16 vCPUs (Intel Xeon).", "Together these used 33 vCPU-minutes."]}}